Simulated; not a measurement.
{"formula": "Ag2CdGeTe3Se", "space_group": "Cm", "property": "point defect", "of": {"defect": "Cd vacancy"}, "method": {"name": "DD-RSH-CAM supercell at one k-point, with the atoms held where r²SCAN+rVV10 left them after a search in PBEsol, and corrected for its size", "program": "VASP 6.6.1, with our DFT code for the band gap and the permittivities, and pydefect 0.10.1 for the correction", "known_error": "This sort of defect wasn't checked systematically, but donors' levels deeper than 0.1 eV were 0.4 eV from measured ones on average, and anion vacancies' 0.2 eV."}, "notes": ["Those differ slightly, which adds to the error of any difference between the runs, and can by itself fail a check.", "VASP then ran DD-RSH-CAM on four of the defect's structures and on the perfect cell, with the atoms held. Those are the states that were stable in r²SCAN or might become so, and the hybrid hasn't tested any other charge. The valence-band top is the perfect cell's highest level, moved by r²SCAN's step from its k-point to the true top, and the gap of 0.8 eV is DD-RSH-CAM's by our DFT code. These values leave out spin–orbit coupling, which narrows the ground state's gap by 0.11 eV. DD-RSH-CAM's share of exact exchange falls from 100% at short range to 9% at long range, which is the inverse of the crystal's electronic permittivity, and is half way between at 0.4 Å.", "At a charge of 0 or above, the vacancy's holes can bond the anions around it in many ways. So further starting structures brought those anions together, or moved one towards the empty site. The most promising new structures, if any, were also relaxed in r²SCAN+rVV10, and count where it finds them clearly lower. A still lower one isn't ruled out.", "The remaining notes are on the crystal's structure and ground state.", "The ground state's two gaps alone don't show whether spin–orbit coupling has inverted the bands.", "r²SCAN+rVV10 puts Cu's and Ag's filled d levels too high, so such a compound's gap is typically 0.6 to 1.1 eV too narrow, and can close.", "With spin–orbit coupling a gap in r²SCAN+rVV10 is usually too narrow, unless the bands are inverted, so it needn't be nearer the real one than the gap without."], "caution": "Some of these results are doubtful; see the notes after them.", "values": {"host_band_gap_eV": 0.78, "stable_charges": [0, -1, -2], "transition_levels": [{"charges": "0/-1", "above_valence_band_eV": null, "below_conduction_band_eV": null}, {"charges": "-1/-2", "above_valence_band_eV": null, "below_conduction_band_eV": null}]}, "structure": {"cell": {"a": 8.714, "b": 8.848, "c": 7.561, "beta": 124.39}, "sites": [["Ag", "4b", 0, 0.2339, 0], ["Cd", "2a", 0.5094, 0, 0.4776], ["Ge", "2a", 0.0196, 0, 0.4802], ["Te", "2a", 0.6554, 0, 0.2217], ["Te", "4b", 0.1229, 0.234, 0.7317], ["Se", "2a", 0.1312, 0, 0.2537]], "relaxed_in": "r²SCAN+rVV10", "starting_structure": "a calculated one from the Open Quantum Materials Database"}, "ground_state": {"method": "r²SCAN+rVV10", "program": "our DFT code", "energy_above_hull_meV_per_atom": 27, "magnetic_order": "none"}, "notes_on_the_results": {"notes": ["Charges from +2 to −2 were calculated, in a supercell of 48 atoms whose images lie 11.6 Å apart. There, at one mean-value k-point, away from Γ, VASP relaxed 35 defect structures with PBEsol, and then, with r²SCAN+rVV10, the best at each charge that the defect held. A relaxation stops, often at its first step in the second functional, once it is predicted to gain under 4 meV more in the first or 8 meV in the second, and that gain is counted. One that runs out of steps may have up to 50 meV left. The size correction (after Kumagai and Oba) uses a static permittivity of 11.3 to 12.0 by axis, from our DFT code's perturbation theory with r²SCAN. That functional gives this crystal a direct gap of only 0.30 eV, so the permittivity is a rough one, from a coarse k-mesh that avoids the points of high symmetry.", "A carrier that is widely spread in r²SCAN isn't shown to be localised in the hybrid. In so small a cell its exchange with itself and the size correction then make its level too deep, so that isn't settled. In our tests such acceptors came out 0.15 to 0.35 eV deeper than measured.", "As the Fermi level rises through the gap, the defect's charge goes from 0 to −1, then −2. (0/−1) isn't settled, and came out 0.21 eV above the valence-band top and 0.57 eV below the conduction-band bottom. (−1/−2) isn't settled, and came out 0.38 eV above the valence-band top and 0.40 eV below the conduction-band bottom. No positive state was found to be stable in the gap (though the crossing (+1/0) lies only 0.02 eV inside the valence band).", "Counting from the valence-band top, the study from r²SCAN+rVV10's energies, in HSE06's gap of 0.6 eV, has (0/−1) at 0.13 eV; (−1/−2) at 0.17 eV. That puts (0/−1) 0.51 eV and (−1/−2) 0.47 eV below HSE06's conduction-band bottom.", "At a charge of −2, its nearest Se (at first 2.72 Å away) moves about 0.1 Å inwards, and its 3 nearest Te (at first 2.84 Å away) move about 0.3 Å inwards. At a charge of −1, with one unpaired electron and 52% of the atoms' spin on four Te, its nearest Se (at first 2.72 Å away) moves about 0.15 Å inwards, and its 3 nearest Te (at first 2.84 Å away) move about 0.35 Å inwards. At a charge of 0, its nearest Se (at first 2.72 Å away) moves about 0.1 Å inwards, and its 3 nearest Te (at first 2.84 Å away) move by 0.3 to 0.8 Å inwards, and two Te have formed a bond of 2.82 Å."]}, "run_times": {"this_property": ["Our DFT code, r²SCAN DFPT permittivity and Born charges with their ground state, 2 runs (8 atoms): 3.3 min (32 k-points) and 8.8 min (180 k-points, 10×10×10 k-mesh for the field's response in a reduced basis) on 16 vCPUs (AMD EPYC).", "Our DFT code, r²SCAN DFPT permittivity and Born charges with their ground state (8 atoms, 720 k-points, further k-points of its own for the field's response): 4.4 min on 16 vCPUs (AMD EPYC).", "Our DFT code, RPA@r²SCAN dielectric matrix at one q-point with its ground state (8 atoms, 2 k-points, 1,003 empty bands, 150 eV screening cutoff): 24 s on 16 vCPUs (AMD EPYC).", "Our DFT code, DD-RSH-CAM single point, 2 runs (8 atoms, 75 k-points): 3.0 to 3.5 min each on 16 vCPUs (AMD EPYC).", "Our DFT code, DD-RSH-CAM's screened stand-in single point with band energies, 2 runs (8 atoms, 75 k-points): 4.3 min (bands at 3 k-points) and 4.7 min (bands at 5 k-points) on 16 vCPUs (AMD EPYC).", "Our DFT code, r²SCAN single point, 2 runs (8 atoms): 9 s (36 k-points) and 26 s (180 k-points) on 4 vCPUs (AMD EPYC).", "Our DFT code, r²SCAN single point with band energies (8 atoms, 100 k-points, bands at 147 k-points): 17 s on 16 vCPUs (AMD EPYC).", "Our DFT code, r²SCAN single point with band energies, 3 runs (8 atoms): from 18 s (75 k-points, bands at 4 k-points) to 22 s (100 k-points, bands at 30 k-points) on 4 vCPUs (AMD EPYC), summing to 59 s.", "Our DFT code, HSE06 single point with band energies, 2 runs (8 atoms, 75 k-points): 2.5 min (bands at 3 k-points) and 5.2 min (bands at 5 k-points) on 16 vCPUs (AMD EPYC).", "Our DFT code, HSE06 single point (8 atoms, 75 k-points): 2.1 min on 16 vCPUs (AMD EPYC).", "Our DFT code, r²SCAN DFPT Γ-point phonons with their ground state (8 atoms, 32 k-points): 12 min on 16 vCPUs (AMD EPYC).", "pydefect, finite-size charge corrections, 30 runs: 2 to 3 s each on 4 vCPUs, summing to 76 s.", "Its runs, timed or not, include those on the perfect crystal, and the semilocal search for the defect's structures."]}}